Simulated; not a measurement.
{"formula": "CuIn3As2Se2", "space_group": "P-4m2", "property": "effective masses", "method": {"name": "HSE06 with spin–orbit coupling and without phonons, as the bare bands' conductivity masses, averaged over each edge's carriers at 300 K", "program": "dft"}, "notes": ["The remaining notes are on the crystal's structure and ground state.", "r²SCAN+rVV10 puts Cu's and Ag's filled d levels too high, so such a compound's gap is typically 0.6 to 1.1 eV too narrow, and can close."], "caution": "Some of these results are doubtful; see the notes after them.", "values": {"electron_mass_mₑ": 0.053, "electron_mass_in_the_lightest_direction_mₑ": 0.05, "electron_mass_in_the_heaviest_direction_mₑ": 0.054, "electron_density_of_states_mass_mₑ": 0.046, "effective_density_of_conduction_states_at_300_K_per_cm3": 2.5e+17, "hole_mass_mₑ": 0.67, "hole_mass_in_the_lightest_direction_mₑ": 0.66, "hole_mass_in_the_heaviest_direction_mₑ": 0.67, "hole_density_of_states_mass_mₑ": 0.85, "effective_density_of_valence_states_at_300_K_per_cm3": 2e+19}, "structure": {"cell": {"a": 4.224, "c": 11.731}, "sites": [["Cu", "1a", 0, 0, 0], ["In", "1d", 0, 0, 0.5], ["In", "2f", 0.5, 0.5, 0.2365], ["As", "2g", 0, 0.5, 0.3678], ["Se", "2g", 0, 0.5, 0.8974]], "relaxed_in": "r²SCAN+rVV10", "starting_structure": "a calculated one from the Materials Project"}, "ground_state": {"method": "r²SCAN+rVV10", "program": "dft", "energy_above_hull_meV_per_atom": 8, "magnetic_order": "none"}, "notes_on_the_results": {"notes": ["Electrons at 300 K, from the DFT code's levels in HSE06, with spin–orbit coupling. The sums are on a k-mesh of 204,800 points, calculated only where there are carriers. HSE06's levels were found at 49 distinct points, and give a gap of 0.39 eV. The electrons lie in one valley at Γ.", "Over all their valleys, the conductivity mass is 0.054 mₑ in the ab plane and 0.050 along c, with a harmonic mean of 0.053. The density-of-states mass is 0.046 mₑ, and so the complexity factor is 0.8, which is that mass over the conductivity mass's harmonic mean in all three directions, both unrounded, to the power 3/2. Among the calculated states within 0.1 eV of the edge, the next band lies at least 1.69 eV higher at the same wavevector.", "By our limits, HSE06 was made self-consistent on a thinned k-mesh here. In our tests such a mesh left light masses up to 7% off where the direct gap was under 0.8 eV.", "The least direct gap is only 0.40 eV. Light masses often go nearly as that gap, and then share HSE06's error in it. Their mean at 300 K can be well above the mass at the edge itself.", "Holes at 300 K, from the DFT code's levels in HSE06, with spin–orbit coupling. The sums are on a k-mesh of 121,968 points, calculated only where there are carriers. HSE06's levels were found at 956 distinct points, and give a gap of 0.39 eV. The holes lie in one valley at Γ.", "Over all their valleys, the conductivity mass is 0.67 mₑ in the ab plane and 0.66 along c, with a harmonic mean of 0.67. The density-of-states mass is 0.85 mₑ, and so the complexity factor is 1.4, which is that mass over the conductivity mass's harmonic mean in all three directions, both unrounded, to the power 3/2. Somewhere among the calculated states within 0.1 eV of the edge, the band comes within 0.015 eV of the next."], "on_the_method": {"known_error": "We have no test on so narrow a gap, and in our tests on 15 crystals without moments and with gaps over 1 eV, HSE06's electron masses were typically 10% from the measured ones, while holes' are less sure."}}, "run_times": {"this_property": ["HSE06 single point with band energies, 2 runs (8 atoms, 147 k-points): 47 s (bands at 2 k-points) and 64 s (bands at 5 k-points) on 16 vCPUs (AMD EPYC).", "HSE06 single point (8 atoms, 147 k-points): 84 s on 16 vCPUs (AMD EPYC).", "r²SCAN single point with band energies, 2 runs (8 atoms, 36 k-points, bands at 36 k-points): 17 to 19 s each on 4 vCPUs (AMD EPYC).", "HSE06+SOC single point with band energies, 102 runs (8 atoms, 36 k-points): from 2.8 min (bands at 3 k-points) to 12 min (bands at 12 k-points) on 16 vCPUs, summing to 10 h.", "Together these used 164 vCPU-hours."]}}